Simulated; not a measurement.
{"formula": "Hg2CdZnS4", "space_group": "I-42m", "property": "point defect", "of": {"defect": "Li on Zn's site"}, "method": {"name": "r²SCAN supercell at one k-point, searched from several starting structures in PBEsol, corrected for its size, and set against HSE06's band edges", "program": "VASP 6.6.1, with our DFT code for the band edges and the permittivity, and pydefect 0.10.1 for the correction", "known_error": "Twenty-four acceptors' levels were 0.26 eV from measured ones on average, and mostly too deep; formation energies were 0.5 eV off for Schottky and Frenkel pairs, nearly all in halides, and a like calculation of neutral oxygen vacancies was 0.8 eV off."}, "notes": ["Charges from +1 to −1 were calculated, in a supercell of 48 atoms whose images lie 10.8 Å apart. There, at one mean-value k-point, away from Γ, VASP relaxed ten defect structures with PBEsol, and then, with r²SCAN, the best at each charge that the defect held. A relaxation stops, often at its first step in the second functional, once it is predicted to gain under 4 meV more in the first or 8 meV in the second, and that gain is counted. One that runs out of steps may have up to 50 meV left. The size correction (after Kumagai and Oba) uses a static permittivity of 12.9 to 16.5 by axis.", "This Li has no valence electron left to give once the defect's charge is −1, so at +1 the further holes are on the host's atoms. Only the nearest neighbours are listed, so longer bonds may be left out."], "caution": "The crystal's structure or ground state is in some doubt; see the notes after the results.", "structure": {"cell": {"a": 5.783, "c": 11.514}, "sites": [["Hg", "4d", 0, 0.5, 0.25], ["Cd", "2a", 0, 0, 0], ["Zn", "2b", 0, 0, 0.5], ["S", "8i", 0.2349, 0.2349, 0.3835]], "relaxed_in": "r²SCAN", "starting_structure": "a calculated one from the Alexandria database"}, "values": {"host_band_gap_eV": 1.37, "stable_charges": [1, -1], "transition_levels": [{"charges": "+1/-1", "above_valence_band_eV": 0.31, "below_conduction_band_eV": 1.06}], "formation_energy_with_fermi_level_at_valence_band_top_eV": {"+1": 0.47, "-1": 1.1}, "formation_energy_with_fermi_level_in_mid_gap_eV": 0.41, "growth_for_these_energies": {"favours_the_defect": "most", "chemical_potentials_from_elements_at_0_K_eV": {"Li": -2.27, "Zn": -1.96}, "in_equilibrium_with": ["the phases into which the crystal would decompose, in its place", "elemental S", "solid ZnS from the Materials Project", "solid Li₂S from the Materials Project"]}}, "ground_state": {"method": "r²SCAN", "program": "our DFT code", "energy_above_hull_meV_per_atom": 24, "magnetic_order": "none"}, "repeats": [{"of": "the study of a defect", "report": ["With r²SCAN, our DFT code recomputed the charge states that are stable or nearly so, on VASP's structures, with its own PAW files and elemental energies. The conditions of growth, the permittivity and HSE06's shift of the band edges weren't recomputed. Our DFT code's orbitals weren't examined, so VASP's runs decide which states count, and which of them move with a band edge. VASP's values are in brackets. Counting from the valence-band top, it has (+1/−1) at 0.32 eV (0.31 eV). The defect's formation energy in mid-gap is 0.43 eV (0.41 eV)."], "run_times": {"this_calculation": ["Our DFT code, r²SCAN single point, 3 runs (48 atoms, 1 k-point): from 18 s (charged cell) to 20 s on 4 vCPUs (AMD EPYC), summing to 57 s.", "pydefect, finite-size charge corrections, 2 runs: 2 s each on 4 vCPUs (AMD EPYC).", "Our DFT code, r²SCAN single point with band energies (8 atoms, 5×5×5 k-mesh, bands at 26 k-points): 11 s on 4 vCPUs (AMD EPYC).", "Together these used 4.8 vCPU-minutes."]}}], "notes_on_the_results": {"notes": ["Aligned by the mean electrostatic potential, HSE06's valence-band top lies 0.37 eV below r²SCAN's, and its conduction-band bottom 0.24 eV above r²SCAN's, whose gap is 0.76 eV with the supercell's settings. These values leave out spin–orbit coupling, which hardly changes the ground state's gap. Unless it is said below, a deep level stays put while those edges move, so its depth changes by that edge's shift.", "The level (+1/−1) takes more than one electron at once (negative U), and there the charge 0 lies 0.27 eV higher by a hydrogen-like estimate.", "At a charge of −1, it has 4 S at 2.39 Å, where Zn had 4 S at 2.34 Å. At a charge of +1, it has 4 S at 2.28 to 2.39 Å, where Zn had 4 S at 2.34 Å, and lies 0.5 Å off the site, and 2 S atoms have moved 0.9 Å off their sites, and two S have formed a bond of 2.10 Å.", "These energies put the crystal 24 meV per atom above its competing phases of other formulas, which is within the functional's error, so it is taken as level with them, which narrows the chemical potentials' range or fixes them.", "With the Fermi level less than 0.27 eV below the conduction-band bottom its energy is below zero, so it would form until it had pushed the Fermi level back.", "The remaining notes are on the crystal's structure and ground state.", "Without spin–orbit coupling, a narrow gap in r²SCAN of a compound of Sb, Te, Hg or Tl can be too wide as well as too narrow."]}, "run_times": {"this_property": ["Our DFT code, HSE06 single point (8 atoms, 75 k-points): 32 s on 16 vCPUs (AMD EPYC).", "Our DFT code, r²SCAN single point with band energies (8 atoms, 5×5×5 k-mesh, bands at 4 k-points): 8 s on 4 vCPUs (AMD EPYC).", "Our DFT code, r²SCAN DFPT Γ-point phonons, permittivity and Born charges with their ground state (8 atoms, 200 k-points, further k-points of its own for the field's response): 52 s on 16 vCPUs (AMD EPYC).", "pydefect, finite-size charge corrections, 9 runs: 2 to 4 s each on 4 vCPUs (AMD EPYC), summing to 30 s.", "Its runs, timed or not, include those on the perfect crystal, and any on an element, but not those behind its hull of competing phases."]}}